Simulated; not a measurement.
{"formula": "AlHf4N2S", "space_group": "P-6m2", "property": "orbital make-up of the electronic states", "method": {"name": "r²SCAN, with Löwdin's projections of the states", "program": "our DFT code", "known_error": "In our tests on 61 crystals, our DFT code and VASP agreed within 0.05 eV on a centre and 1 point on a share nine times in ten, but another choice of orbitals often changes a share by 10 to 60% of itself, and typically moves a centre by 0.1 eV, or by 0.3 for an early metal's d and 0.7 for a metal's p."}, "notes": ["Our DFT code projects the states on free atoms' orbitals, made orthogonal by Löwdin's method, and our own script averages over energy, so counts and shares are approximate.", "A shell's centre is the mean energy of the middle 80% of its filled states, over all its element's atoms, and its marks are the means around their 10% and 90% points. Its count includes its share of the bonds, so a formally empty shell has one too.", "What a shell has below the lowest energy that is counted, as in the 2s bands of N, O and F, is left out, so its count can be short.", "Energies are from the Fermi level, and states are counted down to −12 eV. A shell may have gaps between its marks, so its centre is a mean and needn't be a level. Weight in a distant band can pull a mark far out, and the centre too.", "Densities of states are of both spins, and are converged to about 5%, except beside narrow peaks and in dips. Those at the Fermi level are averaged over about 0.1 eV, so beside a steep edge they take in its tail.", "The rest of the states lies in shells that aren't named, such as most elements' outer s, or in no orbital, as between the atoms. Most metals' empty p shells aren't projected on, so their neighbours' counts and shares take in part of that weight.", "These states are calculated without spin–orbit coupling, which would split Hf 5d."], "values": {"filled_shells": {"Al 3p": {"electrons_per_atom": 2.2, "centre_eV": -2.87, "lower_mark_eV": -6.5, "upper_mark_eV": -1.2}, "Hf 5d": {"electrons_per_atom": 2.8, "centre_eV": -3.64, "lower_mark_eV": -7.2, "upper_mark_eV": -0.7}, "N 2p": {"electrons_per_atom": 4.0, "centre_eV": -6.13, "lower_mark_eV": -7.5, "upper_mark_eV": -4.9}, "S 3p": {"electrons_per_atom": 4.5, "centre_eV": -6.09, "lower_mark_eV": -8.2, "upper_mark_eV": -3.9}}, "states_at_the_fermi_level_per_eV_per_atom": 0.31, "mean_states_per_eV_per_atom_in_ranges_from_the_fermi_level": {"−1.5 to 0 eV": 0.27, "−0.3 to 0 eV": 0.3, "0 to 0.3 eV": 0.35, "0 to 1.5 eV": 0.46}, "shares_at_the_fermi_level_percent": {"Hf 5d": 78, "N 2p": 6, "Al 3p": 6, "S 3p": 2, "the rest": 7}, "states_at_the_fermi_level_per_eV_per_atom_of_its_element": {"Al 3p": 0.15, "Hf 5d": 0.48, "N 2p": 0.08, "S 3p": 0.042}}, "structure": {"cell": {"a": 3.249, "c": 13.114}, "sites": [["Al", "1a", 0, 0, 0], ["Hf", "2g", 0, 0, 0.3615], ["Hf", "2h", "1/3", "2/3", 0.1725], ["N", "2i", "2/3", "1/3", 0.2658], ["S", "1d", "1/3", "2/3", 0.5]], "relaxed_in": "r²SCAN", "starting_structure": "a calculated one from the Open Quantum Materials Database"}, "ground_state": {"method": "r²SCAN", "program": "our DFT code", "energy_above_hull_meV_per_atom": 104, "magnetic_order": "none"}, "notes_on_the_results": {"notes": ["Within 1.5 eV of the Fermi level the density of states, per eV and atom and averaged over about 0.1 eV, is highest (0.60) at +0.70 eV. Within 1.5 eV of the Fermi level it is lowest (0.16) at −0.85 eV."]}, "run_times": {"this_property": ["Our DFT code, r²SCAN single point with density of states (8 atoms, 507 k-points, 2,645-point k-mesh for the density of states): 70 s on 4 vCPUs (AMD EPYC)."]}}